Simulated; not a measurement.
{"formula": "Ba3Zn2NpO9", "space_group": "P-3m1", "property": "orbital make-up of the electronic states", "method": {"name": "r²SCAN, with Löwdin's projections of the states", "program": "our DFT code", "known_error": "In our tests on 61 crystals, our DFT code and VASP agreed within 0.05 eV on a centre and 1 point on a share nine times in ten, but another choice of orbitals often changes a share by 10 to 60% of itself, and typically moves a centre by 0.1 eV, or by 0.3 for an early metal's d and 0.7 for a metal's p."}, "notes": ["Our DFT code projects the states on free atoms' orbitals, made orthogonal by Löwdin's method, and our own script averages over energy, so counts and shares are approximate.", "A shell's centre is the mean energy of the middle 80% of its filled states, over all its element's atoms, and its marks are the means around their 10% and 90% points. Its count includes its share of the bonds, so a formally empty shell has one too.", "What a shell has below the lowest energy that is counted, as in the 2s bands of N, O and F, is left out, so its count can be short.", "In our tests against measurement (in arXiv:1505.05245 and arXiv:2007.11150), r²SCAN put the d states of Zn and Cd 1.6 to 3.2 eV too high.", "Energies are from the Fermi level, and states are counted down to −12 eV, or −17 for Ba 5p and Zn 3d. A shell may have gaps between its marks, so its centre is a mean and needn't be a level. Weight in a distant band can pull a mark far out, and the centre too.", "In reality the 5f states of Np are much changed by spin–orbit coupling and by correlation, which are left out, so their figures are only a rough guide.", "Densities of states are of both spins, and are converged to about 5%, except beside narrow peaks and in dips. Those at the Fermi level are averaged over about 0.1 eV, so beside a steep edge they take in its tail.", "The rest of the states lies in shells that aren't named, such as most elements' outer s, or in no orbital, as between the atoms. Most metals' empty p shells aren't projected on, so their neighbours' counts and shares take in part of that weight.", "The empty d shell of Ba is projected on for the shares, and not for the counts.", "The d shells of Ba and Np are wide enough to take in part of the neighbours' states, so their weight in the filled states and at the Fermi level can be too high.", "These states are calculated without spin–orbit coupling, which would split Ba 5p.", "The remaining notes are on the crystal's structure and ground state.", "Without a U, r²SCAN can turn an insulating oxide or halide with moments into a metal.", "r²SCAN can give a metal moments that are too large, or that the real one lacks, and can choose the wrong order."], "caution": "The crystal's structure or ground state is in some doubt; see the notes after the results.", "values": {"filled_shells": {"Ba 5p": {"electrons_per_atom": 5.9, "centre_eV": -11.17, "lower_mark_eV": -11.5, "upper_mark_eV": -10.1}, "Zn 3d": {"electrons_per_atom": 9.9, "centre_eV": -5.38, "lower_mark_eV": -6.1, "upper_mark_eV": -3.4}, "Np 6d": {"electrons_per_atom": 1.9, "centre_eV": -4.24, "lower_mark_eV": -8.1, "upper_mark_eV": -3.4}, "Np 5f": {"electrons_per_atom": 3.5, "centre_eV": -3.04, "lower_mark_eV": -4.1, "upper_mark_eV": -1.2}, "O 2p": {"electrons_per_atom": 5.0, "centre_eV": -2.62, "lower_mark_eV": -5.1, "upper_mark_eV": -1.0}}, "states_at_the_fermi_level_per_eV_per_atom": 0.13, "mean_states_per_eV_per_atom_in_ranges_from_the_fermi_level": {"−1.5 to 0 eV": 0.61, "−0.3 to 0 eV": 0.047, "0 to 0.3 eV": 0.64, "0 to 1.5 eV": 0.4}, "shares_at_the_fermi_level_percent": {"O 2p": 71, "Np 5f": 14, "Zn 3d": 11, "Ba 5d": 1, "the rest": 3}, "states_at_the_fermi_level_per_eV_per_atom_of_its_element": {"Ba 5d": 0.007, "Zn 3d": 0.1, "Np 6d": 0.002, "Np 5f": 0.27, "O 2p": 0.15}}, "structure": {"cell": {"a": 5.807, "c": 7.307}, "sites": [["Ba", "1a", 0, 0, 0], ["Ba", "2d", "1/3", "2/3", 0.3029], ["Zn", "2d", "1/3", "2/3", 0.8483], ["Np", "1b", 0, 0, 0.5], ["O", "3e", 0.5, 0, 0], ["O", "6i", 0.1629, 0.8371, 0.6602]], "relaxed_in": "r²SCAN", "starting_structure": "a calculated one from the Alexandria database"}, "ground_state": {"method": "r²SCAN", "program": "our DFT code", "energy_above_hull_meV_per_atom": 74, "magnetic_order": "ferromagnetic", "kind_of_order_is_decided_in_this_method": false}, "notes_on_the_results": {"notes": ["Within 1.5 eV of the Fermi level the density of states, per eV and atom and averaged over about 0.1 eV, is highest (1.62) at +1.25 eV. It stays above half of that from +1.18 to +1.38 eV. Unaveraged, it is under 0.002, as in a gap or a very light band, from about +0.42 to +1.17 eV.", "The remaining notes are on the crystal's structure and ground state.", "The magnetic order is undecided, since the lowest states are too close to rank with confidence.", "Spin–orbit coupling takes the ground state's density of states at the Fermi level from 0.13 to 0.19 per eV per atom."]}, "run_times": {"this_property": ["Our DFT code, r²SCAN single point with density of states, 2 runs (15 atoms, 245 k-points, 1,521-point k-mesh for the density of states, spin-polarised): 52 s to 1.7 min each on 16 vCPUs (Intel Xeon).", "Of these, the runs added for the analysis of the shells (methods run: r²SCAN) used 27 vCPU-minutes.", "Of these, the runs added for the analysis of the Fermi level (methods run: r²SCAN) used 14 vCPU-minutes.", "A calculation may also rest on runs that weren't added for it."]}}